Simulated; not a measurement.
{"material": "amorphous SiO₂/largely crystalline HfO₂ with an oxide layer of 75% Mo and 25% Gd", "family": "dipole layers between amorphous silica and largely crystalline hafnia", "design": {"dopant": "Mo", "codopant": "Gd", "share": 25}, "added_cations_1e14_per_cm2": {"Gd": 1.81, "Mo": 5.44}, "method": "Learned potentials made this structure. NEP89 quenched the two films, and PET-MAD relaxed them, and then, with every mass set to 25 u, melted the middle of the stack at 5000 K, held it at 3200 K for 4.5 ps, cooled it to 1400 K in 9 ps and then to 100 K, and relaxed it. r²SCAN in VASP at 420 eV (PAW, Γ point, dipole correction) then relaxed it for up to 12 steps, towards 0.12 eV/Å. Atoms tagged 0 stayed where the potentials put them, and those tagged 2 moved as one body. A threshold shift is the vacuum step of a blank, which is the same stack with a layer of HfO₂, less this stack's. The learned potential is poor for open 4f shells, so it melted Y in place of Gd, and only the DFT relaxation tells the two apart. There Gd is trivalent, with its 4f electrons held in the core, so their levels are left out of the gap. Our DFT code has no PAW file of Eu, Gd or Yb with 4f in the core, so VASP calculated these cells. The undoped ones are our DFT code's.", "check_against_measurements": "This method missed its check: for six elements, differences between mean shifts were 0.32 V off, where 0.25 was allowed and predicting no change gives 0.44. That supports a large change's direction, and not its size. The other quantities are unchecked. Measured with Gd alone, in other stacks: about −0.35 V from a cap of unknown dose, though +0.11 V without the gate's silicon overlayer (Caraveo-Frescas et al., Applied Physics Letters, 2012). No measured shift was compared for Mo.", "limits": "There is no silicon channel, gate metal or fixed charge, and the layer was put at the interface by hand. The potentials have no explicit long-range electrostatics. PET-MAD's energies favour large dipoles more than r²SCAN's do, so it probably exaggerates differences between layers. The slab's free faces can set its gap. The melt's height is fixed by an assumed volume for each oxide, which the added thickness mostly repeats.", "note": "This is one small glass. Its step scatters from glass to glass by 0.6 to 1.2 V, depending on the layer, so only the mean of many is a prediction. A state's shares are of its weight inside VASP's PAW spheres, and another division would give other shares.", "zero_of_the_shifts": "The blank only adds HfO₂ to HfO₂, which should shift nothing, yet its vacuum step lies 0.26 ± 0.05 V from that of the stack with no layer, for an unknown cause. So the zero of these shifts is unsure by about that much, and those from the blank were mostly more negative than the measured ones.", "threshold_shift_of_all_cells_V": {"mean": -0.372, "standard_error": 0.076, "cells": 127, "mean_from_the_stack_with_no_layer": -0.111}, "r2SCAN": {"vacuum_step_hafnia_less_silica_eV": -1.437, "slab_gap_eV": 2.053, "highest_filled_state_shares": {"O": 0.94, "Si": 0.0, "Hf": 0.06, "Gd": 0.0, "Mo": 0.0}, "lowest_empty_state_shares": {"O": 0.24, "Si": 0.0, "Hf": 0.03, "Gd": 0.02, "Mo": 0.71}, "threshold_shift_V": 0.461, "largest_force_left_eV_per_angstrom": 0.12, "dopants": {"Gd": {"effective_coordination_number": 6.34, "oxygen_bond_angstrom": 2.331, "share_of_its_oxygens_on_Si": 0.0, "share_of_its_oxygens_on_Hf": 0.5}, "Mo": {"effective_coordination_number": 3.97, "oxygen_bond_angstrom": 1.786, "share_of_its_oxygens_on_Si": 0.04, "share_of_its_oxygens_on_Hf": 0.43}}, "Si_O_Si_bridges": 47, "oxygens_on_one_Si": 2, "O_O_bonds": 0}, "structure_from_the_learned_potentials": {"cell_angstrom": [10.5, 10.5, 31.0], "elements": "O O O O O O Si O Si Si Si O O O O O Si Si Si O O O O O O Si Si Si O O O Si O O O O Si O O O O Si O O O O Si Si O O Si Si O O Si O O O O O Si Si Si Si O O O Si O O O Si O O Hf O O Hf O Hf O O O Hf O Hf O O O O Hf O Hf Hf Hf Hf O O O O O O Hf O O O Hf O Hf O O O O Hf O O Hf Hf O O O Hf O O Hf O Hf O O O Hf Hf O O O Hf Hf O O O O Hf O O O Gd O O O O O O O O O O O O Mo O Mo Mo Mo Gd O O O O Mo Mo O O O", "tags": "10111001101101000101001001100010000101111001000010001111001111100101010121112212222122111221211121121122211112112222121221122112211122122111222111111111111111111111111111111", "positions_angstrom": [[7.86, 2.614, 10.072], [5.072, 6.774, 6.698], [6.335, 5.144, 9.111], [8.324, 4.251, 12.078], [1.056, 8.399, 12.199], [7.881, 7.636, 6.36], [1.552, 8.604, 6.703], [5.162, 6.678, 10.444], [4.772, 5.254, 9.657], [4.148, 9.952, 6.536], [7.969, 10.482, 11.858], [2.582, 6.394, 12.044], [2.979, 3.093, 6.605], [3.546, 2.372, 12.503], [3.766, 5.393, 8.428], [9.77, 1.144, 8.792], [4.413, 2.364, 6.836], [5.366, 9.251, 13.371], [8.202, 1.289, 9.196], [4.138, 4.095, 10.565], [1.189, 4.68, 8.187], [5.832, 3.13, 6.528], [1.656, 0.451, 12.294], [2.469, 7.542, 7.568], [9.342, 5.638, 5.639], [1.103, 6.896, 11.621], [3.253, 0.807, 12.096], [9.357, 4.074, 6.086], [6.7, 7.83, 8.552], [0.802, 9.751, 7.567], [1.086, 6.697, 10.013], [0.252, 5.694, 9.048], [4.373, 0.968, 5.988], [9.897, 6.681, 8.047], [2.63, 5.498, 6.104], [7.938, 6.595, 10.736], [3.447, 0.871, 8.99], [7.983, 1.515, 12.43], [0.602, 9.873, 10.144], [6.014, 3.045, 12.01], [10.222, 6.164, 12.153], [7.42, 2.819, 6.808], [1.883, 1.278, 8.806], [4.54, 4.957, 12.973], [0.444, 3.66, 5.998], [4.423, 2.023, 8.425], [1.805, 4.212, 6.73], [0.62, 0.262, 8.806], [6.749, 9.583, 12.49], [3.784, 10.035, 8.128], [9.432, 7.019, 6.507], [6.34, 7.835, 6.975], [4.181, 10.295, 12.948], [9.755, 4.835, 9.971], [6.671, 6.664, 9.716], [3.012, 6.27, 14.554], [8.34, 2.939, 5.4], [7.462, 1.465, 7.742], [4.777, 7.714, 13.117], [3.708, 0.604, 10.552], [4.52, 3.605, 12.064], [9.031, 5.466, 11.276], [3.808, 6.412, 13.106], [3.541, 6.37, 7.153], [8.438, 3.956, 7.484], [7.796, 0.053, 10.208], [2.795, 9.296, 5.83], [7.564, 2.874, 11.647], [5.598, 9.187, 6.41], [9.49, 9.983, 12.222], [0.24, 7.899, 5.964], [0.55, 9.858, 11.754], [7.76, 3.074, 23.582], [4.908, 3.999, 17.889], [2.319, 6.689, 21.441], [3.379, 10.409, 19.793], [7.759, 10.075, 23.582], [3.921, 1.32, 24.079], [1.176, 4.913, 21.731], [1.256, 6.569, 25.174], [7.804, 1.322, 25.539], [10.288, 6.571, 23.78], [10.287, 3.071, 23.782], [7.521, 3.026, 21.447], [2.551, 4.82, 25.55], [1.256, 3.069, 25.174], [1.066, 8.312, 21.678], [3.658, 1.295, 21.969], [0.836, 3.087, 20.034], [7.803, 4.822, 25.537], [6.511, 3.069, 25.169], [3.544, 8.302, 21.939], [9.173, 4.82, 24.066], [2.23, 3.055, 21.499], [4.939, 4.617, 20.143], [7.491, 9.936, 21.539], [0.11, 1.32, 25.595], [3.692, 4.965, 21.763], [6.453, 8.298, 21.225], [5.364, 1.319, 25.6], [3.595, 6.675, 19.446], [5.674, 0.544, 18.534], [1.257, 10.069, 25.175], [0.109, 4.821, 25.596], [2.51, 6.573, 23.593], [6.103, 3.024, 19.984], [10.196, 4.822, 20.341], [8.891, 4.789, 21.921], [4.838, 1.337, 20.158], [10.286, 10.069, 23.783], [1.746, 8.131, 17.692], [1.129, 1.271, 21.732], [5.034, 10.07, 23.787], [6.51, 6.568, 25.168], [2.551, 1.323, 25.551], [5.363, 8.318, 25.6], [5.947, 10.15, 16.804], [9.174, 1.32, 24.067], [0.862, 10.039, 19.862], [2.508, 3.074, 23.591], [7.761, 6.573, 23.581], [7.464, 6.603, 21.438], [6.36, 4.873, 21.609], [2.551, 8.322, 25.548], [3.923, 8.319, 24.077], [8.913, 8.268, 21.969], [10.093, 8.345, 20.282], [5.363, 4.819, 25.599], [7.803, 8.321, 25.536], [3.533, 3.683, 15.44], [2.338, 10.03, 21.483], [10.142, 1.329, 20.345], [0.109, 8.318, 25.596], [5.034, 3.069, 23.787], [8.873, 3.032, 19.982], [6.51, 10.068, 25.169], [9.174, 8.319, 24.066], [0.831, 6.594, 19.78], [8.877, 1.385, 21.977], [6.358, 1.081, 21.475], [5.035, 6.569, 23.785], [3.921, 4.819, 24.078], [2.508, 10.076, 23.592], [6.889, 8.469, 17.745], [10.166, 4.61, 18.182], [10.474, 6.596, 17.335], [4.104, 8.889, 17.346], [0.488, 10.318, 16.182], [9.461, 8.091, 15.566], [3.098, 1.757, 17.48], [2.487, 5.805, 17.058], [10.483, 1.394, 18.184], [1.542, 4.142, 13.506], [1.087, 3.261, 16.187], [7.98, 10.481, 16.416], [8.841, 10.103, 20.099], [3.597, 3.027, 20.018], [8.829, 2.872, 16.418], [6.659, 6.729, 17.738], [6.306, 6.102, 19.397], [1.89, 4.82, 14.988], [10.241, 2.984, 17.313], [3.316, 7.224, 17.747], [2.044, 10.364, 18.029], [8.856, 6.603, 19.959], [8.062, 6.031, 17.009], [5.097, 6.519, 16.895], [5.509, 1.64, 16.077], [9.48, 9.503, 16.553], [4.326, 2.785, 16.75], [0.396, 5.675, 15.384], [9.739, 8.598, 18.122], [5.662, 9.441, 14.938]]}, "structure_after_r2SCAN": {"cell_angstrom": [10.5, 10.5, 31.0], "elements": "O O O O O O Si O Si Si Si O O O O O Si Si Si O O O O O O Si Si Si O O O Si O O O O Si O O O O Si O O O O Si Si O O Si Si O O Si O O O O O Si Si Si Si O O O Si O O O Si O O Hf O O Hf O Hf O O O Hf O Hf O O O O Hf O Hf Hf Hf Hf O O O O O O Hf O O O Hf O Hf O O O O Hf O O Hf Hf O O O Hf O O Hf O Hf O O O Hf Hf O O O Hf Hf O O O O Hf O O O Gd O O O O O O O O O O O O Mo O Mo Mo Mo Gd O O O O Mo Mo O O O", "tags": "10111001101101000101001001100010000101111001000010001111001111100101010121112212222122111221211121121122211112112222121221122112211122122111222111111111111111111111111111111", "positions_angstrom": [[7.87, 2.614, 10.072], [5.072, 6.774, 6.698], [6.34, 5.143, 9.112], [8.332, 4.247, 12.083], [1.054, 8.391, 12.192], [7.881, 7.636, 6.36], [1.552, 8.604, 6.703], [5.156, 6.682, 10.433], [4.773, 5.251, 9.654], [4.148, 9.952, 6.536], [7.982, 10.48, 11.866], [2.578, 6.389, 12.111], [2.979, 3.093, 6.605], [3.566, 2.36, 12.501], [3.766, 5.393, 8.428], [9.77, 1.144, 8.792], [4.413, 2.364, 6.836], [5.388, 9.242, 13.397], [8.202, 1.289, 9.196], [4.14, 4.092, 10.561], [1.189, 4.68, 8.187], [5.832, 3.13, 6.528], [1.68, 0.431, 12.314], [2.469, 7.542, 7.568], [9.342, 5.638, 5.639], [1.111, 6.882, 11.64], [3.274, 0.794, 12.105], [9.357, 4.074, 6.086], [6.7, 7.83, 8.552], [0.802, 9.751, 7.567], [1.102, 6.671, 10.03], [0.252, 5.694, 9.048], [4.373, 0.968, 5.988], [9.897, 6.681, 8.047], [2.63, 5.498, 6.104], [7.929, 6.594, 10.747], [3.447, 0.871, 8.99], [7.994, 1.514, 12.429], [0.608, 9.883, 10.15], [6.023, 3.03, 11.99], [10.228, 6.151, 12.164], [7.42, 2.819, 6.808], [1.883, 1.278, 8.806], [4.578, 4.953, 12.953], [0.444, 3.66, 5.998], [4.423, 2.023, 8.425], [1.805, 4.212, 6.73], [0.62, 0.262, 8.806], [6.773, 9.577, 12.518], [3.784, 10.035, 8.128], [9.432, 7.019, 6.507], [6.34, 7.835, 6.975], [4.214, 10.294, 12.963], [9.745, 4.846, 9.97], [6.669, 6.665, 9.72], [3.104, 6.21, 14.609], [8.34, 2.939, 5.4], [7.462, 1.465, 7.742], [4.796, 7.708, 13.137], [3.706, 0.6, 10.553], [4.532, 3.594, 12.057], [9.03, 5.47, 11.284], [3.837, 6.397, 13.133], [3.541, 6.37, 7.153], [8.438, 3.956, 7.484], [7.8, 0.054, 10.215], [2.795, 9.296, 5.83], [7.575, 2.874, 11.648], [5.598, 9.187, 6.41], [9.506, 9.99, 12.225], [0.24, 7.899, 5.964], [0.565, 9.857, 11.758], [7.826, 2.907, 23.665], [5.027, 3.797, 17.986], [2.4, 6.517, 21.542], [3.48, 10.249, 19.899], [7.826, 9.908, 23.665], [3.988, 1.153, 24.162], [1.258, 4.742, 21.828], [1.322, 6.402, 25.257], [7.87, 1.155, 25.622], [10.354, 6.404, 23.863], [10.354, 2.904, 23.865], [7.608, 2.863, 21.537], [2.617, 4.653, 25.633], [1.323, 2.902, 25.258], [1.154, 8.141, 21.78], [3.743, 1.145, 22.052], [0.924, 2.918, 20.144], [7.87, 4.655, 25.62], [6.577, 2.902, 25.252], [3.616, 8.132, 22.026], [9.24, 4.653, 24.149], [2.318, 2.887, 21.594], [5.024, 4.468, 20.253], [7.588, 9.759, 21.64], [0.176, 1.153, 25.678], [3.769, 4.79, 21.866], [6.557, 8.126, 21.312], [5.43, 1.152, 25.683], [3.705, 6.463, 19.554], [5.644, 0.536, 18.491], [1.323, 9.902, 25.258], [0.176, 4.654, 25.679], [2.576, 6.406, 23.676], [6.181, 2.878, 20.112], [10.29, 4.646, 20.45], [8.968, 4.628, 22.0], [4.91, 1.199, 20.228], [10.352, 9.902, 23.866], [1.874, 7.925, 17.842], [1.214, 1.104, 21.827], [5.101, 9.903, 23.87], [6.577, 6.402, 25.251], [2.617, 1.156, 25.634], [5.43, 8.152, 25.683], [6.019, 10.04, 16.844], [9.24, 1.153, 24.15], [0.964, 9.871, 19.988], [2.575, 2.907, 23.674], [7.827, 6.407, 23.664], [7.559, 6.435, 21.526], [6.443, 4.724, 21.705], [2.618, 8.155, 25.631], [3.989, 8.152, 24.16], [8.999, 8.094, 22.06], [10.193, 8.189, 20.402], [5.43, 4.652, 25.682], [7.869, 8.154, 25.619], [3.646, 3.583, 15.51], [2.431, 9.86, 21.576], [10.235, 1.155, 20.453], [0.176, 8.152, 25.68], [5.101, 2.903, 23.87], [8.962, 2.856, 20.086], [6.577, 9.902, 25.252], [9.24, 8.153, 24.149], [0.921, 6.426, 19.899], [8.95, 1.217, 22.067], [6.448, 0.876, 21.487], [5.101, 6.402, 23.868], [3.988, 4.652, 24.161], [2.575, 9.909, 23.675], [6.954, 8.376, 17.86], [10.249, 4.43, 18.305], [10.525, 6.45, 17.48], [4.226, 8.725, 17.441], [0.561, 10.166, 16.236], [9.502, 7.966, 15.684], [3.163, 1.619, 17.5], [2.673, 5.628, 17.124], [10.581, 1.215, 18.287], [1.652, 4.085, 13.59], [1.181, 3.144, 16.273], [8.035, 10.359, 16.511], [8.948, 9.934, 20.213], [3.681, 2.88, 20.11], [8.964, 2.691, 16.486], [6.781, 6.619, 17.872], [6.402, 5.948, 19.511], [2.028, 4.736, 15.084], [10.36, 2.819, 17.41], [3.458, 7.047, 17.848], [2.141, 10.194, 18.111], [8.952, 6.455, 20.029], [8.184, 5.928, 17.121], [5.256, 6.35, 16.994], [5.607, 1.521, 16.055], [9.55, 9.386, 16.659], [4.432, 2.624, 16.809], [0.536, 5.574, 15.518], [9.87, 8.519, 18.238], [5.688, 9.4, 14.973]]}, "run_times": ["melt and quench of 2 cells with the learned potential PET-MAD, 64 runs (173 atoms): 2,677 to 6,083 s each on 4 vCPUs (AMD EPYC, Intel Xeon).", "r²SCAN relaxation in VASP, 128 runs (173 atoms): 1,698 to 10,120 s each on 16 vCPUs (AMD EPYC, Intel Xeon).", "HSE06 single point in VASP, 4 runs (173 atoms): 1,449 to 2,208 s each on 16 vCPUs (AMD EPYC, Intel Xeon)."]}